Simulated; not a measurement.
{"formula": "Y2Rh4ZnGe3", "space_group": "P-4m2", "property": "electric field gradients and quadrupole couplings", "method": {"name": "r²SCAN", "program": "dft", "known_error": "In our tests on 74 crystals, 83 quadrupole couplings of various elements lay typically 10% from the measured ones, and within 25% four times in five, though small ones can be far off."}, "notes": ["The gradients are for atoms at rest. Vzz is the tensor's principal value of largest size. A coupling is the size of eQVzz/h, for the isotope's tabulated quadrupole moment Q (Stone, IAEA, INDC(NDS)-0833, 2021). A site's number counts its element's sites in the structure's order."], "caution": "Some of these results are doubtful; see the notes after them.", "structure": {"cell": {"a": 4.141, "c": 10.166}, "sites": [["Y", "2g", 0, 0.5, 0.2519], ["Rh", "1a", 0, 0, 0], ["Rh", "1b", 0.5, 0.5, 0], ["Rh", "2g", 0, 0.5, 0.6338], ["Zn", "1c", 0.5, 0.5, 0.5], ["Ge", "1d", 0, 0, 0.5], ["Ge", "2g", 0, 0.5, 0.8695]], "relaxed_in": "r²SCAN", "starting_structure": "a calculated one from the Alexandria database"}, "values": {"sites": {"Y": {"Vzz_1e21_V_per_m2": 2.26, "asymmetry": 0.08}, "Rh1": {"Vzz_1e21_V_per_m2": 1.78, "asymmetry": 0.0}, "Rh2": {"Vzz_1e21_V_per_m2": 2.38, "asymmetry": 0.0}, "Rh3": {"Vzz_1e21_V_per_m2": 5.03, "asymmetry": 0.34}, "Zn": {"Vzz_1e21_V_per_m2": -0.39, "asymmetry": 0.0, "Vzz_axis": "along c", "isotope": "67Zn", "quadrupole_coupling_size_MHz": 1.15, "highest_NQR_line_MHz": 0.344}, "Ge1": {"Vzz_1e21_V_per_m2": -3.12, "asymmetry": 0.0, "isotope": "73Ge", "quadrupole_coupling_size_MHz": 14.8, "highest_NQR_line_MHz": 2.46}, "Ge2": {"Vzz_1e21_V_per_m2": -5.19, "asymmetry": 0.13, "isotope": "73Ge", "quadrupole_coupling_size_MHz": 24.6, "highest_NQR_line_MHz": 4.1}}}, "ground_state": {"method": "r²SCAN", "program": "dft", "energy_above_hull_meV_per_atom": 35, "magnetic_order": "none"}, "notes_on_the_results": {"notes": ["At Zn, a coarser mesh of k-points changes the gradient by 6%.", "At Y, Rh1, Rh2, Rh3, Ge1 and Ge2, a coarser mesh of k-points may change the gradient by up to a quarter, or by 0.04 × 10²¹ V/m² where it is small."]}, "run_times": {"this_property": ["r²SCAN single point with electric field gradients (10 atoms, 2,250 k-points): 33 s on 16 vCPUs (AMD EPYC).", "r²SCAN single point with electric field gradients (10 atoms, 1,024 k-points): 51 s on 4 vCPUs (AMD EPYC).", "Together these used 12 vCPU-minutes."]}}